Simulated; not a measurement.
{"formula": "C16H15ClN2OS", "space_group": "P-1", "property": "Bader charges", "method": {"name": "r²SCAN+rVV10, with Bader's analysis of the density", "program": "our DFT code", "known_error": "In our tests on over 100 crystals, our DFT code's and VASP's mean charges of an element differed by 0.01 e in the median, and by about 0.3 e at most, in perchlorates, where our DFT code's match a calculation with all the electrons."}, "notes": ["Sites are numbered by element in the order of the structure's list, and are given only where an element's atoms differ by 0.05 e or more.", "A Bader charge is not an oxidation state: in a salt it's usually smaller, and in an alloy it also counts how the atoms share the space.", "Our own script averages the atoms' charges, and gives any maximum of the density on a bond between two like atoms of a non-metal or metalloid to those atoms.", "The remaining notes are on the crystal's structure and ground state.", "In a crystal of molecules, the gap in r²SCAN+rVV10 was typically 35 to 45% narrower than by G₀W₀ in our tests."], "structure": {"cell": {"a": 7.381, "b": 9.346, "c": 12.51, "alpha": 108.69, "beta": 98.01, "gamma": 107.81}, "sites": [["C", "2i", 0.023, 0.2461, 0.1715], ["C", "2i", 0.0053, 0.6137, 0.8302], ["C", "2i", 0.1152, 0.4887, 0.1275], ["C", "2i", 0.1011, 0.8615, 0.779], ["C", "2i", 0.1412, 0.8948, 0.3998], ["C", "2i", 0.1468, 0.776, 0.4429], ["C", "2i", 0.174, 0.2082, 0.1283], ["C", "2i", 0.2627, 0.4477, 0.0829], ["C", "2i", 0.292, 0.3074, 0.0826], ["C", "2i", 0.2862, 0.9532, 0.3486], ["C", "2i", 0.2961, 0.7145, 0.4358], ["C", "2i", 0.2994, 0.5882, 0.4849], ["C", "2i", 0.4007, 0.2995, 0.6297], ["C", "2i", 0.4341, 0.89, 0.3391], ["C", "2i", 0.4423, 0.7705, 0.3817], ["C", "2i", 0.4498, 0.0406, 0.8181], ["H", "2i", 0.0254, 0.9431, 0.4063], ["H", "2i", 0.0337, 0.7302, 0.4835], ["H", "2i", 0.0951, 0.5996, 0.1298], ["H", "2i", 0.1963, 0.099, 0.1292], ["H", "2i", 0.186, 0.5686, 0.5317], ["H", "2i", 0.2737, 0.471, 0.416], ["H", "2i", 0.2859, 0.0477, 0.3164], ["H", "2i", 0.2731, 0.9856, 0.6621], ["H", "2i", 0.3278, 0.9355, 0.9241], ["H", "2i", 0.2984, 0.2607, 0.5443], ["H", "2i", 0.3154, 0.2643, 0.6877], ["H", "2i", 0.3551, 0.5281, 0.0492], ["H", "2i", 0.4077, 0.2757, 0.0483], ["H", "2i", 0.4422, 0.6243, 0.5457], ["H", "2i", 0.4666, 0.4325, 0.6646], ["O", "2i", 0.0346, 0.8716, 0.6875], ["N", "2i", 0.292, 0.9477, 0.8457], ["N", "2i", 0.4159, 0.0447, 0.7117], ["S", "2i", 0.3329, 0.8597, 0.0802], ["Cl", "2i", 0.1915, 0.5632, 0.7765]], "relaxed_in": "r²SCAN+rVV10", "starting_structure": "a measured one from the Crystallography Open Database"}, "values": {"mean_charges_e": {"C": 0.15, "H": 0.11, "O": -1.21, "N": -1.32, "S": -0.01, "Cl": -0.25}, "charges_of_unlike_sites_e": {"C1": -0.01, "C2": 0.05, "C3": 0.02, "C4": 1.51, "C5": -0.04, "C6": -0.05, "C7": -0.03, "C8": -0.03, "C9": -0.03, "C10": -0.01, "C11": -0.01, "C12": -0.02, "C13": -0.02, "C14": 0.35, "C15": 0.01, "C16": 0.75, "H1": 0.06, "H2": 0.06, "H3": 0.11, "H4": 0.09, "H5": 0.02, "H6": 0.03, "H7": 0.06, "H8": 0.5, "H9": 0.48, "H10": 0.04, "H11": 0.03, "H12": 0.07, "H13": 0.07, "H14": 0.02, "H15": 0.03}, "mean_basin_volumes_Å3": {"C": 10.0, "H": 6.3, "O": 18.3, "N": 13.5, "S": 29.2, "Cl": 30.1}}, "ground_state": {"method": "r²SCAN+rVV10", "program": "our DFT code", "energy_above_hull_meV_per_atom": 205, "magnetic_order": "none"}, "notes_on_the_results": {"notes": ["The basins leave out 5% of the cell, where the density is under 0.001 electrons per bohr³."]}, "run_times": {"this_property": ["Our DFT code, r²SCAN+rVV10 single point with Bader charges (72 atoms, 60 k-points): 48 s on 16 vCPUs (Intel Xeon)."]}}